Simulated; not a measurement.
{"formula": "MgMoTeO6", "space_group": "P2_12_12", "property": "Raman spectrum", "method": {"name": "harmonic modes at Γ, from force constants by displacements in r²SCAN+rVV10, and Born charges and Raman tensors by perturbation theory in r²SCAN, with Placzek's formula for a powder's areas at 532 nm and 300 K, off resonance", "program": "The DFT code, with our own scripts for the modes, their symmetries and their areas", "known_error": "In our tests on 40 insulators, half of 110 measured Raman lines were met within 1.4%, and nine in ten within 7%; the line of largest area was the one that is measured strongest in 8 of 10 crystals (whose spectra we took from memory), and no efficiency was set against a measured one."}, "notes": ["Strongest means of largest area. Widths aren't calculated, and a narrow line may stand taller.", "Only a few kinds of bond are examined in naming a mode's motion, so it may also stretch others.", "The values leave out spin–orbit coupling.", "The remaining notes are on the crystal's structure and ground state.", "In a wide-gap oxide of Ti, V, Nb, Ta, Mo or W, the gap in r²SCAN+rVV10 is typically 0 to 15% below the measured edge of absorption, by our tests."], "caution": "Some of these results are doubtful; see the notes after them.", "values": {"lines_allowed_by_symmetry": 51, "strongest_line_cm-1": 979, "strongest_line_percent_of_area": 25, "strongest_line_efficiency_1e-9_per_cm_per_sr": 590, "total_efficiency_1e-9_per_cm_per_sr": 2300, "lines": [{"frequency_cm-1": 60, "symmetry": "B3", "area_percent_of_strongest": "<1", "kinetic_energy_and_motion": "Mo 46%, Te 27%, O 26%"}, {"frequency_cm-1": 77, "symmetry": "B2", "area_percent_of_strongest": 1, "kinetic_energy_and_motion": "Te 57%, O 26%, Mo 18%"}, {"frequency_cm-1": 97, "symmetry": "B2", "area_percent_of_strongest": 3, "kinetic_energy_and_motion": "Mo 43%, O 42%"}, {"frequency_cm-1": 109, "symmetry": "B3", "area_percent_of_strongest": 2, "kinetic_energy_and_motion": "O 44%, Te 35%, Mo 19%"}, {"frequency_cm-1": 112, "symmetry": "A", "area_percent_of_strongest": 12, "kinetic_energy_and_motion": "Mo 71%, O 27%"}, {"frequency_cm-1": 129, "symmetry": "B3", "area_percent_of_strongest": 3, "kinetic_energy_and_motion": "O 67%, Te 27%"}, {"frequency_cm-1": 141, "symmetry": "B2", "area_percent_of_strongest": 7, "kinetic_energy_and_motion": "O 76%"}, {"frequency_cm-1": 143, "symmetry": "B1", "area_percent_of_strongest": 18, "kinetic_energy_and_motion": "Mo 42%, Te 33%, O 21%"}, {"frequency_cm-1": 146, "symmetry": "A", "area_percent_of_strongest": 9, "kinetic_energy_and_motion": "O 73%, Te 27%"}, {"frequency_cm-1": 150, "symmetry": "A", "area_percent_of_strongest": 25, "kinetic_energy_and_motion": "Te 59%, O 39%"}, {"frequency_cm-1": 163, "symmetry": "B3", "area_percent_of_strongest": 1, "kinetic_energy_and_motion": "O 89%"}, {"frequency_cm-1": 178, "symmetry": "B2", "area_percent_of_strongest": 1, "kinetic_energy_and_motion": "O 46%, Te 26%, Mg 22%"}, {"frequency_cm-1": 193, "symmetry": "B2", "area_percent_of_strongest": "<1", "kinetic_energy_and_motion": "O 78%, Mo 16%"}, {"frequency_cm-1": 202, "symmetry": "B3", "area_percent_of_strongest": 1, "kinetic_energy_and_motion": "O 55%, Te 22%, Mg 18%"}, {"frequency_cm-1": 205, "symmetry": "B1", "area_percent_of_strongest": 2, "kinetic_energy_and_motion": "O 98%"}, {"frequency_cm-1": 222, "symmetry": "B3", "area_percent_of_strongest": "<1", "kinetic_energy_and_motion": "O 45%, Mg 32%, Te 18%"}, {"frequency_cm-1": 226, "symmetry": "B2", "area_percent_of_strongest": "<1", "kinetic_energy_and_motion": "O 39%, Te 33%, Mg 25%"}, {"frequency_cm-1": 253, "symmetry": "B3", "area_percent_of_strongest": "<1", "kinetic_energy_and_motion": "O 45%, Mg 33%"}, {"frequency_cm-1": 260, "symmetry": "A", "area_percent_of_strongest": 8, "kinetic_energy_and_motion": "O 51%, Mg 47%"}, {"frequency_cm-1": 279, "symmetry": "B2", "area_percent_of_strongest": "<1", "kinetic_energy_and_motion": "Mg 46%, O 42%"}, {"frequency_cm-1": 301, "symmetry": "B1", "area_percent_of_strongest": "<1", "kinetic_energy_and_motion": "O 92%"}, {"frequency_cm-1": 309, "symmetry": "B3", "area_percent_of_strongest": "<1", "kinetic_energy_and_motion": "O 71%, Mg 20%"}, {"frequency_cm-1": 309, "symmetry": "A", "area_percent_of_strongest": 19, "kinetic_energy_and_motion": "O 83%"}, {"frequency_cm-1": 310, "symmetry": "B1", "area_percent_of_strongest": 1, "kinetic_energy_and_motion": "O 59%, Mg 26%"}, {"frequency_cm-1": 313, "symmetry": "B2", "area_percent_of_strongest": "<1", "kinetic_energy_and_motion": "O 62%, Mg 30%"}, {"frequency_cm-1": 318, "symmetry": "A", "area_percent_of_strongest": 9, "kinetic_energy_and_motion": "O 65%, Mg 32%"}, {"frequency_cm-1": 325, "symmetry": "B3", "area_percent_of_strongest": "<1", "kinetic_energy_and_motion": "Mg 65%, O 23%"}, {"frequency_cm-1": 338, "symmetry": "B2", "area_percent_of_strongest": "<1", "kinetic_energy_and_motion": "O 64%, Mg 31%"}, {"frequency_cm-1": 355, "symmetry": "B1", "area_percent_of_strongest": 3, "kinetic_energy_and_motion": "O 65%, Mg 30%"}, {"frequency_cm-1": 362, "symmetry": "B3", "area_percent_of_strongest": 1, "kinetic_energy_and_motion": "O 79%, Mo 20%"}, {"frequency_cm-1": 370, "symmetry": "B2", "area_percent_of_strongest": "<1", "kinetic_energy_and_motion": "O 80%"}, {"frequency_cm-1": 374, "symmetry": "A", "area_percent_of_strongest": 50, "kinetic_energy_and_motion": "O 92%"}, {"frequency_cm-1": 387, "symmetry": "A", "area_percent_of_strongest": 14, "kinetic_energy_and_motion": "O 98%"}, {"frequency_cm-1": 405, "symmetry": "B1", "area_percent_of_strongest": "<1", "kinetic_energy_and_motion": "O 96%"}, {"frequency_cm-1": 415, "symmetry": "B1", "area_percent_of_strongest": "<1", "kinetic_energy_and_motion": "O 68%, Mg 28%"}, {"frequency_cm-1": 434, "symmetry": "B2", "area_percent_of_strongest": "<1", "kinetic_energy_and_motion": "O 66%, Mg 22%"}, {"frequency_cm-1": 450, "symmetry": "B3", "area_percent_of_strongest": "<1", "kinetic_energy_and_motion": "O 77%, Mg 16%"}, {"frequency_cm-1": 487, "symmetry": "A", "area_percent_of_strongest": 2, "kinetic_energy_and_motion": "O 97%"}, {"frequency_cm-1": 507, "symmetry": "B1", "area_percent_of_strongest": "<1", "kinetic_energy_and_motion": "O 99%"}, {"frequency_cm-1": 637, "symmetry": "B2", "area_percent_of_strongest": "<1", "kinetic_energy_and_motion": "O 82%; stretches Mo–O"}, {"frequency_cm-1": 663, "symmetry": "B3", "area_percent_of_strongest": "<1", "kinetic_energy_and_motion": "O 85%; stretches Mo–O"}, {"frequency_cm-1": 677, "symmetry": "B1", "area_percent_of_strongest": "<1", "kinetic_energy_and_motion": "O 90%"}, {"frequency_cm-1": 682, "symmetry": "B3", "area_percent_of_strongest": "<1", "kinetic_energy_and_motion": "O 86%"}, {"frequency_cm-1": 701, "symmetry": "B2", "area_percent_of_strongest": 1, "kinetic_energy_and_motion": "O 89%"}, {"frequency_cm-1": 730, "symmetry": "A", "area_percent_of_strongest": 77, "kinetic_energy_and_motion": "O 92%"}, {"frequency_cm-1": 791, "symmetry": "A", "area_percent_of_strongest": 9, "kinetic_energy_and_motion": "O 91%; stretches Mo–O"}, {"frequency_cm-1": 792, "symmetry": "B1", "area_percent_of_strongest": 7, "kinetic_energy_and_motion": "O 92%; stretches Mo–O"}, {"frequency_cm-1": 908, "symmetry": "B2", "area_percent_of_strongest": "<1", "kinetic_energy_and_motion": "O 81%, Mo 19%; stretches Mo–O"}, {"frequency_cm-1": 920, "symmetry": "B3", "area_percent_of_strongest": "<1", "kinetic_energy_and_motion": "O 81%, Mo 19%; stretches Mo–O"}, {"frequency_cm-1": 973, "symmetry": "B1", "area_percent_of_strongest": 2, "kinetic_energy_and_motion": "O 92%; stretches Mo–O"}, {"frequency_cm-1": 979, "symmetry": "A", "area_percent_of_strongest": 100, "kinetic_energy_and_motion": "O 90%; stretches Mo–O"}], "optical_modes_by_where_symmetry_allows_them": {"Raman": "12A", "Raman and infrared": "11B1 + 14B2 + 14B3"}, "mean_electronic_permittivity": 4.23}, "structure": {"cell": {"a": 5.02, "b": 5.255, "c": 8.816}, "sites": [["Mg", "2a", 0, 0, 0.0317], ["Mo", "2b", 0, 0.5, 0.6889], ["Te", "2b", 0, 0.5, 0.2465], ["O", "4c", 0.1492, 0.2831, 0.5721], ["O", "4c", 0.2233, 0.671, 0.1065], ["O", "4c", 0.2346, 0.1733, 0.2068]], "relaxed_in": "r²SCAN+rVV10", "starting_structure": "a measured one from the Crystallography Open Database"}, "ground_state": {"method": "r²SCAN+rVV10", "program": "dft", "energy_above_hull_meV_per_atom": 11, "magnetic_order": "none"}, "notes_on_the_results": {"notes": ["The line at 730 cm⁻¹ is 77% as strong as the strongest, so the calculation's error could make them change places.", "In the vibration at 979 cm⁻¹, with the largest move of an atom taken as 0.1 Å, the first-order changes of length include +0.01 to +0.11 Å for Mo–O (1.71 to 1.86 Å long, and changing most at 1.71) and −0.02 to −0.01 Å for Te–O (1.89 to 2.11 Å long).", "For the three strongest lines, the sites with at least 15% of the kinetic energy are: O1 (87%) in the A line at 979 cm⁻¹; O2 (89%) in the A line at 730 cm⁻¹; O1 (63%) and O2 (28%) in the A line at 374 cm⁻¹. An element's sites are numbered in the structure's order.", "Polar modes are given at their transverse frequencies, with only the Raman area that is scattered within about 15 cm⁻¹ of those. Their longitudinal and oblique waves scatter at other frequencies, up to 986 cm⁻¹, and are left out of the lines, the total and the shares.", "A separate calculation of its harmonic spectrum, by frozen waves, found no imaginary mode at its own wavevectors."]}, "run_times": {"this_property": ["r²SCAN+rVV10 finite-difference Γ-point phonons with their ground state (18 atoms, 48 k-points): 95 s on 16 vCPUs (AMD EPYC).", "r²SCAN DFPT permittivity and Born charges with their ground state (18 atoms, 48 k-points, further k-points of its own for the field's response): 19 s on 16 vCPUs (AMD EPYC).", "r²SCAN DFPT Raman tensors and χ⁽²⁾ with their ground state (18 atoms, 18 k-points, 48-point k-mesh for the density and further k-points of its own for the field's response): 1.9 min on 16 vCPUs (AMD EPYC).", "Together these used 61 vCPU-minutes."]}}